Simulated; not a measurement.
{"formula": "K2CaI4", "space_group": "Pbam", "property": "orbital make-up of the electronic states", "method": {"name": "r²SCAN+rVV10, with Löwdin's projections of the states", "program": "our DFT code", "known_error": "In our tests on 61 crystals, our DFT code and VASP agreed within 0.05 eV on a centre and 1 point on a share nine times in ten, but another choice of orbitals often changes a share by 10 to 60% of itself, and typically moves a centre by 0.1 eV, or by 0.3 for an early metal's d and 0.7 for a metal's p."}, "notes": ["Our DFT code projects the states on free atoms' orbitals, made orthogonal by Löwdin's method, and our own script averages over energy, so counts and shares are approximate.", "A shell's centre is the mean energy of the middle 80% of its filled states, over all its element's atoms, and its marks are the means around their 10% and 90% points. Its count includes its share of the bonds, so a formally empty shell has one too.", "Energies are from the valence-band top, and states are counted down to −17 eV. A shell may have gaps between its marks, so its centre is a mean and needn't be a level. Weight in a distant band can pull a mark far out, and the centre too.", "The shares of the highest filled and the lowest empty state are means over any states that are degenerate with them. Those within 0.3 eV can differ, since a flatter band nearby can outweigh that state.", "The rest of the states lies in shells that aren't named, such as most elements' outer s, or in no orbital, as between the atoms. At the lowest empty state it is so large that the named shells are a poor description. Most metals' empty p shells aren't projected on, so their neighbours' counts and shares take in part of that weight.", "The empty d shell of Ca is projected on for the shares, and not for the counts.", "The d shell of Ca is wide enough to take in part of the neighbours' states, so its weight in the filled states can be too high.", "These states are calculated without spin–orbit coupling, which would split I 5p.", "The remaining notes are on the crystal's structure and ground state.", "The gap of a halide in r²SCAN+rVV10 is typically 25 to 35% too narrow, by our tests.", "With spin–orbit coupling a gap in r²SCAN+rVV10 is usually too narrow, so it needn't be nearer the real one than the gap without."], "values": {"filled_shells": {"K 3p": {"electrons_per_atom": 6.0, "centre_eV": -12.58, "lower_mark_eV": -12.7, "upper_mark_eV": -12.5}, "I 5p": {"electrons_per_atom": 5.7, "centre_eV": -1.02, "lower_mark_eV": -1.9, "upper_mark_eV": -0.3}}, "shares_within_0.3_eV_of_the_valence_band_top_percent": {"I 5p": 98, "Ca 3d": 1, "the rest": 1}, "shares_within_0.3_eV_of_the_conduction_band_bottom_percent": {"Ca 3d": 66, "I 5p": 2, "the rest": 32}, "shares_of_the_highest_filled_state_percent": {"I 5p": 99, "the rest": 1}, "shares_of_the_lowest_empty_state_percent": {"Ca 3d": 32, "the rest": 68}}, "structure": {"cell": {"a": 8.694, "b": 14.222, "c": 4.742}, "sites": [["K", "4g", 0.0893, 0.3211, 0], ["Ca", "2b", 0, 0, 0.5], ["I", "4g", 0.2319, 0.0502, 0], ["I", "4h", 0.1248, 0.7973, 0.5]], "relaxed_in": "r²SCAN+rVV10", "starting_structure": "a calculated one from the Alexandria database"}, "ground_state": {"method": "r²SCAN+rVV10", "program": "our DFT code", "energy_above_hull_meV_per_atom": 6, "magnetic_order": "none"}, "notes_on_the_results": {"notes": ["The highest energy at which K 3p holds most of the states is −12.48 eV, and the next band begins 1.00 eV above that."]}, "run_times": {"this_property": ["Our DFT code, r²SCAN+rVV10 single point with density of states, 2 runs (14 atoms, 54 k-points, 336-point k-mesh for the density of states): 34 to 65 s each on 16 vCPUs.", "Of these, the runs added for the analysis of the shells (methods run: r²SCAN+rVV10) used 9.1 vCPU-minutes.", "Of these, the runs added for the analysis of the band edges (methods run: r²SCAN+rVV10) used 17 vCPU-minutes.", "A calculation may also rest on runs that weren't added for it."]}}